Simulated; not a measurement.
{"material": "amorphous SiO₂/largely crystalline HfO₂ with an oxide layer of 50% Ce and 50% Po", "family": "dipole layers between amorphous silica and largely crystalline hafnia", "design": {"dopant": "Ce", "codopant": "Po", "share": 50}, "added_cations_1e14_per_cm2": {"Ce": 3.63, "Po": 3.63}, "method": "Learned potentials made this structure. NEP89 quenched the two films, and PET-MAD relaxed them, and then, with every mass set to 25 u, melted the middle of the stack at 5000 K, held it at 3200 K for 4.5 ps, cooled it to 1400 K in 9 ps and then to 100 K, and relaxed it. r²SCAN at 500 eV (PAW, Γ point, dipole correction) then relaxed it for up to 12 steps, towards 0.12 eV/Å. Atoms tagged 0 stayed where the potentials put them, and those tagged 2 moved as one body. The undoped stacks' and crystalline oxides' values were calculated beforehand in the DFT code, with the same PAW files. A threshold shift is the vacuum step of a blank, which is the same stack with a layer of HfO₂, less this stack's.", "check_against_measurements": "This method missed its check: for six elements, differences between mean shifts were 0.32 V off, where 0.25 was allowed and predicting no change gives 0.44. That supports a large change's direction, and not its size. The other quantities are unchecked. No measured shift was compared for Ce. No measured shift was compared for Po.", "limits": "There is no silicon channel, gate metal or fixed charge, and the layer was put at the interface by hand. The potentials have no explicit long-range electrostatics. PET-MAD's energies favour large dipoles more than r²SCAN's do, so it probably exaggerates differences between layers. The slab's free faces can set its gap. The melt's height is fixed by an assumed volume for each oxide, which the added thickness mostly repeats.", "note": "This is one small glass. Its step scatters from glass to glass by 0.6 to 1.2 V, depending on the layer, so only the mean of many is a prediction. A state's shares are as the DFT code divides it among the atoms, and another division would give other shares.", "zero_of_the_shifts": "The blank only adds HfO₂ to HfO₂, which should shift nothing, yet its vacuum step lies 0.26 ± 0.05 V from that of the stack with no layer, for an unknown cause. So the zero of these shifts is unsure by about that much, and those from the blank were mostly more negative than the measured ones.", "threshold_shift_of_all_cells_V": {"mean": -0.741, "standard_error": 0.06, "cells": 122, "mean_from_the_stack_with_no_layer": -0.474}, "r2SCAN": {"vacuum_step_hafnia_less_silica_eV": -1.066, "slab_gap_eV": 1.565, "highest_filled_state_shares": {"O": 0.94, "Si": 0.0, "Hf": 0.04, "Ce": 0.02, "Po": 0.0}, "lowest_empty_state_shares": {"O": 0.03, "Si": 0.0, "Hf": 0.0, "Ce": 0.97, "Po": 0.0}, "threshold_shift_V": -0.348, "largest_force_left_eV_per_angstrom": 0.072, "dopants": {"Ce": {"effective_coordination_number": 5.27, "oxygen_bond_angstrom": 2.251, "share_of_its_oxygens_on_Si": 0.33, "share_of_its_oxygens_on_Hf": 0.71}, "Po": {"effective_coordination_number": 4.04, "oxygen_bond_angstrom": 2.105, "share_of_its_oxygens_on_Si": 0.29, "share_of_its_oxygens_on_Hf": 0.57}}, "Si_O_Si_bridges": 41, "oxygens_on_one_Si": 16, "O_O_bonds": 0}, "structure_from_the_learned_potentials": {"cell_angstrom": [10.5, 10.5, 30.0], "elements": "O O O O O Si Si O Si Si Si O Si Si O O O Si O Si Si O O Si Si Si O O O O O Si O O O O O O O O Si O O O Si O O O O O O O O Si O O O Si Si O Si Si Si O Si O Si O O O O O Hf O O O Hf O Hf O O O O O O O Hf O O O Hf Hf O O O O Hf O O O O O O Hf Hf O Hf O Hf O O Hf O O Hf Hf O O Hf O Hf O Hf O Hf O Hf O O Hf O Hf O O Hf O O O O O O O Hf Hf O O Ce Ce Ce O Po O O Po O O O O O Ce O Po O Po O O O O", "tags": "101011000000111100101101001100010011001110100001010111001011010010110110211222221212112212212221212111111112222111222112211211122212121221211211111111111111111111111111", "positions_angstrom": [[1.428, 8.806, 11.781], [6.463, 9.793, 5.473], [6.194, 6.241, 14.409], [7.145, 3.904, 5.854], [6.933, 3.28, 11.673], [9.501, 0.729, 9.289], [5.062, 9.721, 6.311], [4.737, 3.018, 6.397], [2.286, 0.317, 6.391], [1.471, 7.931, 7.66], [6.609, 5.971, 8.746], [3.157, 4.156, 8.127], [3.722, 5.784, 11.348], [8.306, 4.105, 11.94], [1.507, 8.276, 9.254], [8.069, 5.521, 12.686], [5.326, 6.929, 8.372], [5.747, 4.28, 6.589], [3.215, 5.823, 12.893], [3.699, 2.698, 7.587], [1.44, 9.51, 10.34], [4.583, 1.886, 11.391], [3.79, 0.089, 5.755], [5.315, 3.259, 11.95], [8.681, 3.822, 6.422], [6.807, 9.943, 8.74], [10.448, 10.154, 10.02], [6.682, 7.834, 12.3], [4.597, 8.189, 6.201], [6.177, 4.528, 8.14], [0.676, 4.201, 8.766], [3.543, 1.614, 10.148], [8.748, 3.639, 8.042], [8.982, 10.395, 5.534], [2.684, 0.188, 10.167], [6.8, 6.308, 10.294], [1.889, 9.407, 7.102], [8.011, 6.479, 8.025], [9.836, 2.163, 9.954], [7.855, 0.53, 9.394], [2.167, 4.198, 9.41], [4.516, 2.015, 8.806], [0.63, 8.906, 14.704], [9.978, 0.842, 7.75], [9.97, 1.032, 6.134], [5.452, 10.163, 7.85], [8.366, 7.775, 5.711], [9.198, 3.237, 13.001], [2.732, 6.909, 7.407], [3.336, 8.534, 13.733], [0.962, 0.732, 5.527], [0.259, 1.568, 17.788], [2.392, 2.801, 10.238], [3.73, 9.747, 14.739], [9.45, 2.54, 5.775], [2.49, 1.681, 7.264], [9.949, 5.504, 17.009], [7.912, 9.303, 6.052], [6.008, 7.648, 10.842], [6.319, 8.987, 9.981], [9.066, 6.73, 6.766], [7.318, 6.777, 13.353], [4.341, 6.862, 7.062], [4.889, 5.607, 6.157], [8.042, 0.761, 20.639], [9.337, 5.275, 6.084], [9.732, 3.645, 9.318], [6.191, 4.429, 16.777], [0.046, 7.358, 7.096], [2.454, 5.488, 10.346], [9.109, 4.477, 10.568], [7.828, 9.237, 7.686], [9.561, 9.501, 22.987], [7.357, 6.655, 17.22], [4.155, 7.703, 18.821], [0.174, 0.751, 22.707], [6.893, 7.751, 24.078], [5.742, 2.501, 24.517], [4.302, 2.499, 22.998], [2.933, 9.493, 24.46], [9.45, 9.864, 20.909], [0.489, 6.002, 24.523], [6.749, 1.575, 17.233], [5.742, 6.004, 24.517], [9.126, 6.02, 20.82], [10.02, 1.215, 14.991], [6.894, 4.252, 24.083], [2.932, 5.996, 24.471], [3.981, 9.359, 20.886], [0.175, 4.249, 22.71], [9.559, 2.501, 22.99], [2.765, 7.53, 20.367], [2.896, 0.75, 22.512], [5.422, 4.249, 22.701], [2.933, 2.492, 24.476], [5.335, 9.713, 14.774], [9.56, 6.001, 22.986], [4.114, 2.685, 20.844], [0.49, 2.498, 24.527], [3.082, 1.87, 18.374], [4.201, 4.567, 18.748], [4.918, 0.587, 19.223], [7.079, 9.849, 20.562], [2.908, 7.558, 16.994], [0.049, 6.045, 19.142], [9.556, 7.752, 18.922], [8.356, 8.016, 20.377], [5.423, 7.747, 22.692], [4.305, 5.997, 22.997], [2.899, 7.737, 22.511], [8.181, 2.505, 24.455], [8.188, 3.9, 20.411], [7.042, 2.103, 20.335], [3.982, 6.005, 20.863], [1.642, 7.746, 24.096], [1.64, 4.246, 24.103], [8.15, 4.251, 22.498], [0.233, 0.658, 12.605], [0.263, 3.636, 17.342], [8.149, 0.755, 22.498], [6.89, 0.752, 24.081], [9.347, 2.101, 20.932], [3.202, 0.888, 20.309], [8.181, 9.502, 24.448], [2.766, 4.229, 20.228], [1.57, 2.315, 20.401], [8.627, 1.141, 17.034], [2.897, 4.239, 22.519], [0.491, 9.499, 24.524], [4.306, 9.498, 22.989], [9.651, 4.085, 19.137], [1.642, 0.747, 24.099], [1.444, 5.947, 20.665], [0.178, 7.752, 22.702], [5.517, 9.218, 19.454], [5.742, 9.501, 24.51], [8.182, 6.005, 24.45], [1.672, 10.124, 19.826], [8.152, 7.749, 22.495], [6.577, 7.381, 19.742], [1.674, 7.339, 18.544], [5.42, 0.751, 22.696], [0.22, 0.944, 19.776], [5.639, 6.032, 18.427], [3.04, 0.69, 14.48], [4.063, 3.018, 16.199], [2.568, 1.468, 16.462], [5.443, 2.66, 18.413], [4.384, 4.806, 15.109], [4.447, 7.206, 10.989], [9.553, 9.882, 13.98], [5.013, 3.523, 13.512], [4.671, 6.63, 16.631], [8.049, 5.092, 16.062], [3.169, 9.419, 16.299], [8.853, 3.141, 16.595], [1.581, 4.537, 18.51], [2.317, 6.516, 15.403], [6.733, 4.568, 19.333], [6.667, 8.423, 15.856], [4.726, 4.534, 11.113], [1.703, 7.421, 13.48], [8.464, 9.969, 15.87], [0.495, 2.385, 13.552], [8.313, 7.648, 14.301], [8.714, 0.663, 18.998], [6.238, 9.224, 17.616], [1.278, 3.153, 15.643]]}, "structure_after_r2SCAN": {"cell_angstrom": [10.5, 10.5, 30.0], "elements": "O O O O O Si Si O Si Si Si O Si Si O O O Si O Si Si O O Si Si Si O O O O O Si O O O O O O O O Si O O O Si O O O O O O O O Si O O O Si Si O Si Si Si O Si O Si O O O O O Hf O O O Hf O Hf O O O O O O O Hf O O O Hf Hf O O O O Hf O O O O O O Hf Hf O Hf O Hf O O Hf O O Hf Hf O O Hf O Hf O Hf O Hf O Hf O O Hf O Hf O O Hf O O O O O O O Hf Hf O O Ce Ce Ce O Po O O Po O O O O O Ce O Po O Po O O O O", "tags": "101011000000111100101101001100010011001110100001010111001011010010110110211222221212112212212221212111111112222111222112211211122212121221211211111111111111111111111111", "positions_angstrom": [[1.404, 8.856, 11.76], [6.463, 9.793, 5.473], [6.233, 6.402, 14.35], [7.145, 3.904, 5.854], [6.943, 3.422, 11.679], [9.494, 0.756, 9.288], [5.062, 9.721, 6.311], [4.737, 3.018, 6.397], [2.286, 0.317, 6.391], [1.471, 7.931, 7.66], [6.609, 5.971, 8.746], [3.157, 4.156, 8.127], [3.67, 5.859, 11.334], [8.329, 4.234, 11.933], [1.51, 8.309, 9.248], [8.135, 5.675, 12.658], [5.326, 6.929, 8.372], [5.747, 4.28, 6.589], [3.148, 5.967, 12.865], [3.699, 2.698, 7.587], [1.45, 9.56, 10.32], [4.613, 1.984, 11.4], [3.79, 0.089, 5.755], [5.322, 3.378, 11.956], [8.681, 3.822, 6.422], [6.807, 9.943, 8.74], [10.455, 10.196, 10.016], [6.662, 7.935, 12.249], [4.597, 8.189, 6.201], [6.177, 4.528, 8.14], [0.676, 4.201, 8.766], [3.566, 1.657, 10.17], [8.748, 3.639, 8.042], [8.982, 10.395, 5.534], [2.709, 0.226, 10.181], [6.779, 6.326, 10.294], [1.889, 9.407, 7.102], [8.011, 6.479, 8.025], [9.811, 2.194, 9.958], [7.852, 0.537, 9.389], [2.166, 4.216, 9.405], [4.516, 2.015, 8.806], [0.63, 9.123, 14.685], [9.978, 0.842, 7.75], [9.97, 1.032, 6.134], [5.452, 10.163, 7.85], [8.366, 7.775, 5.711], [9.255, 3.385, 12.977], [2.732, 6.909, 7.407], [3.338, 8.767, 13.666], [0.962, 0.732, 5.527], [0.363, 1.976, 17.658], [2.405, 2.836, 10.254], [3.725, 10.053, 14.591], [9.45, 2.54, 5.775], [2.49, 1.681, 7.264], [10.022, 5.903, 16.87], [7.912, 9.303, 6.052], [5.979, 7.674, 10.813], [6.305, 9.002, 9.96], [9.066, 6.73, 6.766], [7.357, 6.932, 13.304], [4.341, 6.862, 7.062], [4.889, 5.607, 6.157], [8.129, 1.178, 20.515], [9.337, 5.275, 6.084], [9.727, 3.671, 9.317], [6.241, 4.779, 16.698], [0.046, 7.358, 7.096], [2.415, 5.525, 10.326], [9.118, 4.553, 10.536], [7.828, 9.237, 7.686], [9.637, 9.933, 22.868], [7.399, 7.019, 17.135], [4.209, 8.12, 18.706], [0.25, 1.184, 22.589], [6.969, 8.183, 23.959], [5.817, 2.933, 24.398], [4.378, 2.932, 22.879], [3.009, 9.925, 24.341], [9.527, 10.299, 20.779], [0.565, 6.434, 24.404], [6.834, 1.961, 17.072], [5.818, 6.437, 24.398], [9.203, 6.439, 20.69], [10.113, 1.445, 14.933], [6.97, 4.684, 23.964], [3.008, 6.428, 24.352], [4.053, 9.774, 20.766], [0.251, 4.682, 22.592], [9.635, 2.934, 22.871], [2.828, 7.948, 20.267], [2.972, 1.182, 22.393], [5.498, 4.682, 22.582], [3.009, 2.924, 24.357], [5.331, 10.036, 14.608], [9.636, 6.434, 22.867], [4.182, 3.108, 20.716], [0.566, 2.931, 24.408], [3.156, 2.234, 18.27], [4.25, 4.959, 18.624], [5.0, 1.001, 19.133], [7.155, 10.274, 20.423], [2.975, 7.908, 16.919], [0.11, 6.458, 19.016], [9.599, 8.156, 18.785], [8.425, 8.436, 20.259], [5.499, 8.18, 22.573], [4.38, 6.43, 22.878], [2.975, 8.169, 22.393], [8.256, 2.937, 24.336], [8.276, 4.322, 20.294], [7.129, 2.52, 20.202], [4.07, 6.436, 20.727], [1.718, 8.179, 23.978], [1.716, 4.678, 23.984], [8.225, 4.683, 22.379], [0.289, 0.824, 12.553], [0.357, 4.039, 17.187], [8.225, 1.188, 22.379], [6.966, 1.184, 23.962], [9.43, 2.526, 20.806], [3.28, 1.298, 20.212], [8.257, 9.934, 24.329], [2.825, 4.643, 20.115], [1.645, 2.736, 20.274], [8.693, 1.504, 16.885], [2.973, 4.671, 22.4], [0.567, 9.931, 24.405], [4.382, 9.93, 22.87], [9.71, 4.493, 18.987], [1.718, 1.18, 23.98], [1.512, 6.354, 20.547], [0.253, 8.184, 22.584], [5.583, 9.632, 19.335], [5.818, 9.933, 24.392], [8.257, 6.437, 24.331], [1.744, 10.547, 19.7], [8.228, 8.181, 22.376], [6.645, 7.81, 19.629], [1.723, 7.764, 18.448], [5.496, 1.184, 22.577], [0.296, 1.37, 19.644], [5.687, 6.428, 18.368], [2.976, 0.972, 14.336], [4.131, 3.299, 16.136], [2.611, 1.763, 16.389], [5.533, 3.053, 18.321], [4.451, 5.077, 15.088], [4.414, 7.265, 10.956], [9.601, 10.117, 13.925], [5.037, 3.706, 13.503], [4.743, 7.001, 16.539], [8.108, 5.459, 16.005], [3.201, 9.745, 16.17], [8.945, 3.509, 16.461], [1.65, 4.943, 18.375], [2.347, 6.784, 15.404], [6.801, 4.976, 19.242], [6.665, 8.746, 15.742], [4.682, 4.615, 11.097], [1.715, 7.622, 13.499], [8.459, 10.277, 15.752], [0.572, 2.559, 13.462], [8.334, 7.84, 14.232], [8.791, 1.088, 18.861], [6.232, 9.62, 17.469], [1.359, 3.466, 15.495]]}, "run_times": ["melt and quench of 2 cells with the learned potential PET-MAD, 64 runs (168 atoms): 2,161 to 6,933 s each on 4 vCPUs (AMD EPYC, Intel Xeon).", "r²SCAN relaxation, 127 runs (168 atoms): 713 to 6,654 s each on 16 vCPUs (AMD EPYC, Intel Xeon).", "HSE06 single point, 4 runs (168 atoms): 959 to 1,657 s each on 16 vCPUs (AMD EPYC, Intel Xeon).", "r²SCAN relaxation, with no result as it passed its time limit: 21,604 s on 16 vCPUs (Intel Xeon)."]}